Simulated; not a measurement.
{"formula": "BaAg2SnTeSe3", "space_group": "P1", "property": "surface energy and band edges", "of": {"face": "(1 -1 0)", "terminations": ["Ag, with Se at 0.43 Å beneath it as cut", "Ag, with Se at 0.36 Å beneath it as cut"]}, "method": {"name": "r²SCAN+rVV10 on a slab", "program": "dft"}, "notes": ["The cut parts a slightly buckled plane of atoms, and a face that ends in the whole plane can have very different values.", "The slab's two sides differ, so its energy and stress are their means, and any pair of numbers is in the order of the terminations.", "The slab is bare and stoichiometric. A learned potential (PET-OMat) chose its cut.", "The values leave out spin–orbit coupling.", "The remaining notes are on the crystal's structure and ground state.", "r²SCAN+rVV10 puts Cu's and Ag's filled d levels too high, so such a compound's gap is typically 0.6 to 1.1 eV too narrow, and can close."], "caution": "Some of these results are doubtful; see the notes after them.", "values": {"mean_surface_energy_J_per_m2": null, "ionisation_energy_eV": null, "electron_affinity_eV": null}, "structure": {"cell": {"a": 6.677, "b": 6.653, "c": 6.817, "alpha": 114.74, "beta": 111.59, "gamma": 101.14}, "sites": [["Ag", "1a", 0, 0, 0], ["Ag", "1a", 0.3322, 0.3687, -0.0003], ["Ba", "1a", 0.6723, 0.1804, 0.4763], ["Sn", "1a", 0.1966, 0.7089, 0.5165], ["Te", "1a", 0.8056, 0.3228, 0.0826], ["Se", "1a", 0.1681, 0.0848, 0.5194], ["Se", "1a", 0.2069, 0.7188, 0.8975], ["Se", "1a", 0.554, 0.6612, 0.4856]], "relaxed_in": "r²SCAN+rVV10", "starting_structure": "a calculated one from the Open Quantum Materials Database", "slab": {"atoms": 32, "thickness_A": 20.6, "surface_cell": {"a": 6.83, "b": 6.82, "gamma": 76.7}}}, "ground_state": {"method": "r²SCAN+rVV10", "program": "dft", "energy_above_hull_meV_per_atom": 27, "magnetic_order": "none"}, "notes_on_the_results": {"notes": ["As cut, the slab has an electric field inside, from a polar cut or from charge that passes between its sides, and it wasn't relaxed. Another termination of this face needn't have one. Such a field tilts a slab's levels, and makes its energy depend on its thickness. So its figures are unreliable, and none is given as a value.", "The cut breaks 4.4 Ag–Se (2.62 to 3.06 Å), 4.4 Ag–Te (2.69 to 3.10 Å) and 4.4 Ba–Se (3.42 Å) bonds per nm², besides 2.2 Ag–Ag (2.97 Å) contacts, for the two new faces together."], "on_the_method": {"known_error": "None applies, since it gives no value."}}, "run_times": {"this_property": ["The learned potential PET-OMat, first guess at the structure, which DFT may not use (8 atoms): 8 s on 4 vCPUs (Intel Xeon).", "The learned potential PET-OMat, screening and relaxations of candidate slabs, 6 runs (at most 128 atoms): from 54 s (1 face) to 2.6 min (13 faces) on 16 vCPUs, summing to 8.0 min.", "r²SCAN+rVV10 single point, 27 runs: from 9 s (8 atoms, 128 k-points) to 5.5 min (64 atoms, 32 k-points, cell with vacuum) on 16 vCPUs, summing to 39 min.", "r²SCAN+rVV10 relaxation in a fixed cell, 4 runs (cell with vacuum): from 34 s (24 atoms, 9 k-points, 6 steps) to 14 min (64 atoms, 8 k-points, 12 steps) on 16 vCPUs, summing to 18 min.", "r²SCAN+rVV10 single point with band energies, 2 runs (cell with vacuum): 2.1 min (40 atoms, 16 k-points, bands at 20 k-points) and 5.1 min (64 atoms, 15 k-points, bands at 17 k-points) on 16 vCPUs (Intel Xeon).", "r²SCAN+rVV10 single point with band energies, 2 runs (8 atoms, bands at 1 k-point): 20 s (4×4×4 k-mesh) and 27 s (100 k-points) on 4 vCPUs (Intel Xeon).", "HSE06 single point with band energies (8 atoms, 4×4×4 k-mesh, bands at 2 k-points): 41 s on 16 vCPUs (AMD EPYC).", "HSE06 single point, 3 runs: from 27 s (8 atoms, 4×4×4 k-mesh) to 8.6 min (48 atoms, 6 k-points, cell with vacuum) on 16 vCPUs (AMD EPYC), summing to 10 min.", "Together these used 22 vCPU-hours.", "These runs were for 8 cuts of its faces together."]}}